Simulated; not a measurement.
{"formula": "TbO(OH)", "space_group": "P2_1/m", "property": "Seebeck coefficient against doping and temperature", "of": {"carriers": "holes"}, "method": {"name": "Boltzmann equation at a constant relaxation time, on r²SCAN's bands with spin–orbit coupling", "program": "VASP 6.6.1 and BoltzTraP2 26.3.1", "known_error": "In our only tests with gaps over 1 eV in r²SCAN, on three oxides and TiCoSb, whose gaps reach 2.2 eV, it fell short of all 14 measured coefficients, typically by a third."}, "notes": ["The bands are VASP's, with its own PAW files, since our DFT code can't give spin–orbit coupling with the PAW files that we made to hold 4f in the core. So their gap without the coupling can differ from the ground state's.", "BoltzTraP2 interpolated the bands from 295 k-points that symmetry leaves distinct, and misses further points near the edges by about 1 meV.", "Each mass is that of one parabolic band with as many holes and the same conductivity or Seebeck coefficient.", "The values without an axis are for grains of all orientations side by side. In so low a symmetry the axes are the conductivity's principal ones, which are found anew at each doping and temperature.", "While one sign of carrier conducts, the coefficient depends on how the relaxation time changes with energy, and not on its length. The second set of values has scattering in proportion to the density of states, which in doped crystals missed measurements by more, nearly always falling short, and sometimes had the wrong sign.", "Doping only moves the Fermi level in the static crystal's bands, which is crude at 10²¹ per cm³. Phonon drag and polarons are left out, and whether the crystal can be so doped or so heated isn't calculated.", "The remaining notes are on the crystal's structure and ground state.", "Tb is calculated as trivalent, with its 4f electrons held in the core, so their moment and levels are left out. Its PAW file is pslibrary's, regenerated with an added f projector that was set by agreement with VASP.", "Tb's filled 4f level can really lie above the anions' bands, and narrow the gap greatly.", "The gap in r²SCAN is usually too narrow, unless a real 4f level lies inside it."], "caution": "Some of these results are doubtful; see the notes after them.", "structure": {"cell": {"a": 4.314, "b": 3.661, "c": 6.001, "beta": 108.97}, "sites": [["Tb", "2e", 0.1668, 0.25, 0.3104], ["O", "2e", 0.7345, 0.25, 0.4508], ["O", "2e", 0.7489, 0.25, 0.9382], ["H", "2e", 0.5196, 0.25, 0.9221]], "relaxed_in": "r²SCAN", "starting_structure": "a calculated one from the Materials Project"}, "values": {"net_doping_per_cm3": [1e+18, 1e+19, 1e+20, 1e+21], "seebeck_coefficient_microvolt_per_K": {"300 K": [597, 400, 210, 62], "600 K": [690, 492, 297, 128], "900 K": [757, 559, 363, 185]}, "seebeck_coefficient_with_scattering_by_density_of_states_microvolt_per_K": {"300 K": [537, 341, 158, 36], "600 K": [631, 433, 239, 69], "900 K": [684, 485, 289, 105]}, "seebeck_coefficient_by_axis_microvolt_per_K": {"best conducting": {"300 K": [600, 402, 214, 67], "600 K": [700, 502, 308, 143], "900 K": [773, 575, 379, 202]}, "second": {"300 K": [598, 401, 211, 56], "600 K": [680, 482, 285, 102], "900 K": [728, 530, 333, 146]}, "third": {"300 K": [566, 368, 175, 32], "600 K": [652, 455, 261, 120], "900 K": [753, 555, 362, 215]}}, "conductivity_over_relaxation_time_1e18_per_ohm_m_s": {"300 K": [0.016, 0.16, 1.6, 13], "600 K": [0.014, 0.14, 1.4, 12], "900 K": [0.012, 0.12, 1.2, 11]}, "conductivity_over_relaxation_time_by_axis_1e18_per_ohm_m_s": {"best conducting": {"300 K": [0.027, 0.27, 2.7, 24], "600 K": [0.025, 0.25, 2.5, 23], "900 K": [0.023, 0.23, 2.3, 21]}, "second": {"300 K": [0.019, 0.19, 1.9, 16], "600 K": [0.016, 0.16, 1.6, 13], "900 K": [0.013, 0.13, 1.2, 10]}, "third": {"300 K": [0.003, 0.03, 0.27, 1.2], "600 K": [0.002, 0.02, 0.18, 1.2], "900 K": [0.0015, 0.015, 0.15, 1.2]}}, "fermi_level_below_the_valence_band_top_eV": {"300 K": [-0.11, -0.05, 0.01, 0.14], "600 K": [-0.29, -0.17, -0.04, 0.12], "900 K": [-0.49, -0.31, -0.13, 0.08]}, "conductivity_mass_in_electron_masses": {"300 K": [1.7, 1.7, 1.8, 2.1], "600 K": [2.0, 2.0, 2.0, 2.3], "900 K": [2.3, 2.3, 2.3, 2.6]}, "seebeck_mass_in_electron_masses": {"300 K": [2.2, 2.2, 2.3, 2.1], "600 K": [2.3, 2.3, 2.3, 2.4], "900 K": [2.6, 2.6, 2.6, 2.8]}, "highest_power_factor_over_relaxation_time_1e10_W_per_m_K2_s": {"300 K": 8.0, "600 K": 20, "900 K": 38}, "doping_at_that_power_factor_per_cm3": {"300 K": 3e+20, "600 K": 1e+21, "900 K": 1e+21}, "seebeck_coefficient_at_that_power_factor_microvolt_per_K": {"300 K": 141, "600 K": 128, "900 K": 185}, "gap_of_these_bands_eV": 4.6}, "ground_state": {"method": "r²SCAN", "program": "our DFT code", "energy_above_hull_meV_per_atom": 0, "magnetic_order_without_4f_moments": "none"}, "notes_on_the_results": {"notes": ["The bands have a gap of 4.60 eV, against a gap of 4.61 eV without spin–orbit coupling. The 4f electrons of Tb are held in the core. That leaves out their moments, which would scatter the carriers, and their levels, which may lie in the gap and trap them.", "Within 0.3 eV of their top, the valence bands have maxima at the zone-boundary point k = (0, 0, 0.5) (one valley). Here k is in the reciprocal axes of the conventional cell. Valleys with a barrier of under 15 meV between them count as one.", "The highest power factor is sought among the dopings of 10¹⁷ to 10²¹ per cm³ that give the coefficient the carriers' own sign, and leave the Fermi level within 0.5 eV of the gap. At 600 and 900 K it is still rising at one of those limits."]}, "run_times": {"this_property": ["VASP, r²SCAN single point, 2 runs (8 atoms): 26 s (60 k-points, light settings) and 68 s (216 k-points) on 4 vCPUs (AMD EPYC).", "VASP, r²SCAN single point with band energies (8 atoms, 96 k-points, bands at 219 k-points): 2.9 min on 4 vCPUs (AMD EPYC).", "VASP, r²SCAN+SOC single point with band energies, 3 runs (8 atoms, 96 k-points): from 4.5 min (bands at 47 k-points) to 24 min (bands at 126 k-points) on 16 vCPUs (AMD EPYC), summing to 35 min.", "BoltzTraP2, band interpolation and Boltzmann transport (8 atoms, 6 bands, 295 irreducible k-points): 8 s on 4 vCPUs (AMD EPYC).", "BoltzTraP2, band interpolation and search for valleys (8 atoms, 6 bands, 295 irreducible k-points): 4 s on 4 vCPUs (AMD EPYC).", "Together these used 9.6 vCPU-hours."]}}